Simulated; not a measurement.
{"formula": "Ba3V2O8", "space_group": "R-3m", "property": "relaxed structure and ground state", "method": {"name": "r²SCANh", "program": "dft", "in_general": "The crystal is relaxed with density functional theory in a plane-wave PAW code, using r²SCANh, a hybrid of r²SCAN with a tenth of exact exchange, with spin. DFT starts from a learned potential's guess (PET-MAD or PET-OMat) where that lies near the starting structure, and from the starting structure too where the guess goes far. A few collinear magnetic orders are tried wherever a moment survives, and the relaxation keeps the starting symmetry unless such an order lowers it. All this is at 0 K, for perfectly ordered crystals, without zero-point energy, spin–orbit coupling, a Hubbard U or long-range dispersion forces. Here r²SCAN relaxes each crystal first and searches its magnetic orders. r²SCANh then relaxes it again on a coarser k-mesh, and its energy is corrected to the usual mesh by the change that r²SCAN shows between the two. That leaves an error of about 2 meV per atom in an insulator, and up to 20 in a metal. Where both functionals give a crystal no moments and a gap of over 0.15 eV, and r²SCAN shows that the coarser mesh displaces its structure, that is corrected in the same way."}, "structure": {"cell": {"a": 5.78, "c": 21.299}, "sites": [["Ba", "3a", 0, 0, 0], ["Ba", "6c", 0, 0, 0.2051], ["V", "6c", 0, 0, 0.4071], ["O", "6c", 0, 0, 0.3278], ["O", "18h", 0.1606, 0.8394, 0.5658]], "relaxed_in": "r²SCANh", "starting_structure": "a measured one from the Crystallography Open Database", "before_relaxation": {"space_group": "R-3m", "cell": {"a": 5.773, "c": 21.339}, "sites": [["Ba", "3a", 0, 0, 0], ["Ba", "6c", 0, 0, 0.2051], ["V", "6c", 0, 0, 0.4073], ["O", "6c", 0, 0, 0.3282], ["O", "18h", 0.1616, 0.8384, 0.5655]]}}, "values": {"volume_Å3_per_atom": 15.8, "density_g_per_cm3": 5.19, "band_gap_eV": 5.15, "least_direct_gap_eV": 5.32, "magnetic_order": "none"}, "measured": ["Measured at an unlisted temperature: a = 5.773 Å and c = 21.339 Å (Solid State Sciences 10, 370, 2008; COD 9017819). The relaxed volume is 0.1% larger. In the measured cell, the relaxed fractional coordinates put every atom within 0.02 Å of its measured place."], "notes_on_the_results": {"notes": ["Relaxed Ba₃V₂O₈: space group R-3m, 13 atoms in the primitive cell, 15.80 Å³ per atom, 5.19 g/cm³", "Neighbours: Ba1 has 12 O (6 at 2.76 and 6 at 3.34 Å). Ba2 has 10 O (1 at 2.61, 3 at 2.81 and 6 at 2.95 Å). V has 4 O (1 at 1.69 and 3 at 1.71 Å) [VO₄ tetrahedron]. O1 has 1 V at 1.69 Å and 4 Ba (1 at 2.61 and 3 at 3.34 Å). O2 has 1 V at 1.71 Å and 4 Ba (1 at 2.76, 1 at 2.81 and 2 at 2.95 Å). The shortest Ba–V distance is 3.53 Å, Ba–Ba 3.72 Å and V–V 3.96 Å.", "Formation energy: −3.158 eV per atom, from bcc Ba (space group Im-3m), bcc V (space group Im-3m) and O₂ molecules.", "Magnetism: no moments.", "r²SCAN had relaxed the crystal to 15.89 Å³ per atom.", "Band gap (r²SCANh): 5.15 eV, indirect, from the zone-boundary point k = (0, 0, 1.5) to the zone-boundary point k = (0.5, 0, 0.5). The least direct gap is 5.32 eV, at the zone-boundary point k = (0.5, 0, 0.5). On this structure r²SCAN's gap is 4.26 eV, and its least direct gap is 4.42 eV. Here k is in the reciprocal axes of the conventional cell."]}, "run_times": {"this_calculation": ["r²SCAN single point, 4 runs (13 atoms): from 4 s (196 k-points) to 10 s (50 k-points, spin-polarised) on 4 vCPUs, summing to 27 s.", "r²SCAN relaxation (13 atoms, 50 k-points, 6 steps): 17 s on 4 vCPUs (Intel Xeon Platinum 8375C).", "r²SCANh relaxation (13 atoms, 16 k-points, 6 steps): 22 s on 16 vCPUs (Intel Xeon).", "r²SCAN single point with band energies, 3 runs (13 atoms, 4×4×4 k-mesh): from 5 s (bands at 18 k-points) to 9 s (bands at 49 k-points) on 4 vCPUs, summing to 20 s.", "r²SCANh single point with band energies (13 atoms, 25 k-points, bands at 2 k-points): 8 s on 16 vCPUs (AMD EPYC).", "Together these used 12 vCPU-minutes."]}}